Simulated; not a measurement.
{"formula": "CeZnSbO", "space_group": "P4/nmm", "property": "electric field gradients and quadrupole couplings", "method": {"name": "r²SCAN", "program": "dft", "known_error": "In our tests on 74 crystals, none a known magnet or with a U, 83 quadrupole couplings lay typically 10% from the measured ones, but small ones can be far off, and in four salts with nearly degenerate d orbitals Fe's Mössbauer splittings were mostly 1.6 to 3 times too large."}, "notes": ["The gradients are for atoms at rest. Vzz is the tensor's principal value of largest size. A coupling is the size of eQVzz/h, for the isotope's tabulated quadrupole moment Q (Stone, IAEA, INDC(NDS)-0833, 2021).", "Spin–orbit coupling is left out, which can move the gradients at and beside Ce and Sb. In our tests it moved some heavy elements' by next to nothing, and Bi's in Bi₂Se₃ by over half.", "The gradients are those of the magnetic state, whose order, uneven filling of the orbitals or slight distortion can give a site a gradient or an asymmetry that the structure's symmetry forbids. Where it makes a site's atoms differ, the largest is given. An NQR line leaves out the hyperfine field of that order, which would split it.", "The remaining notes are on the crystal's structure and ground state.", "r²SCAN leaves the 4f electron of trivalent Ce at the Fermi level, which can make an insulator a metal. A partly filled 4f shell has several states in r²SCAN, and a calculation can end in one that is up to 0.1 eV per atom above the lowest.", "r²SCAN can give a metal moments that are too large, or that the real one lacks, and can choose the wrong order."], "caution": "Some of these results are doubtful; see the notes after them.", "structure": {"origin_choice": 2, "cell": {"a": 4.191, "c": 9.551}, "sites": [["Ce", "2c", 0.25, 0.25, 0.3809], ["Zn", "2a", 0.75, 0.25, 0], ["Sb", "2c", 0.25, 0.25, 0.8199], ["O", "2b", 0.75, 0.25, 0.5]], "relaxed_in": "r²SCAN", "starting_structure": "a calculated one from the Materials Project"}, "values": {"sites": {"Ce": {"Vzz_1e21_V_per_m2": null}, "Zn": {"Vzz_1e21_V_per_m2": -1.12, "asymmetry": 0.18, "isotope": "67Zn", "quadrupole_coupling_size_MHz": 3.32, "highest_NQR_line_MHz": 0.989}, "Sb": {"Vzz_1e21_V_per_m2": 3.51, "asymmetry": 0.01, "Vzz_axis": "at 52° to its shortest bond (to Zn)", "isotope": "121Sb", "quadrupole_coupling_size_MHz": 46.1, "highest_NQR_line_MHz": 13.8}, "O": {"Vzz_1e21_V_per_m2": -0.24, "asymmetry": 0.85, "isotope": "17O", "quadrupole_coupling_size_MHz": 0.148, "highest_NQR_line_MHz": 0.04}}}, "ground_state": {"method": "r²SCAN", "program": "dft", "energy_above_hull_meV_per_atom": 0, "magnetic_order": "ferromagnetic", "kind_of_order_is_decided_in_this_method": false}, "notes_on_the_results": {"notes": ["In 10²¹ V/m², Vzz comes out as +10.6 (asymmetry 0.29) at Ce. That isn't given as a value, since the f shell may be partly filled, and this calculation can't be relied on for which of its orbitals are filled.", "By Löwdin's projections, Sb's p orbital along the axis of Vzz holds 1.45 electrons, and the two across it 1.47 each on average. These counts move charge from anions to cations, so they compare only between sites with like neighbours, and to about 0.03 electron. In our tests an imbalance of under 0.2 electron followed the gradient poorly.", "At Zn and O, a coarser mesh of k-points may change the gradient by up to a quarter, or by 0.04 × 10²¹ V/m² where it is small.", "Where the asymmetry is near 1, Vzz's sign and axis say little.", "The remaining notes are on the crystal's structure and ground state.", "The magnetic order is undecided, since the lowest states are too close to rank with confidence.", "A distortion to a lower symmetry strains the crystal by up to 0.4% and shifts atoms by up to 0.03 Å, which is averaged out in the structure that is given.", "The ground state's bands, in r²SCAN, touch or overlap only slightly, and that functional can close a real gap."]}, "run_times": {"this_property": ["r²SCAN single point with electric field gradients, with its SCF unconverged (16 atoms, 550 k-points, spin-polarised): 13 min on 16 vCPUs (AMD EPYC).", "r²SCAN single point with electric field gradients (16 atoms, 550 k-points, spin-polarised): 8.6 min on 32 vCPUs (AMD EPYC).", "r²SCAN single point with electric field gradients (16 atoms, 280 k-points, spin-polarised): 20 min on 16 vCPUs (AMD EPYC).", "r²SCAN single point (16 atoms, 280 k-points, spin-polarised): 14 min on 16 vCPUs (AMD EPYC).", "Together these used 17 vCPU-hours."]}}